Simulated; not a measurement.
{"formula": "AlVWO6", "space_group": "P-31c", "property": "electric field gradients and quadrupole couplings", "method": {"name": "r²SCAN+U (U = 1 eV on V and 3 eV on W)", "program": "dft", "known_error": "In our tests on 74 crystals, none a known magnet or with a U, 83 quadrupole couplings lay typically 10% from the measured ones, but small ones can be far off, and in four salts with nearly degenerate d orbitals Fe's Mössbauer splittings were mostly 1.6 to 3 times too large."}, "notes": ["The gradients are for atoms at rest. Vzz is the tensor's principal value of largest size. A coupling is the size of eQVzz/h, for the isotope's tabulated quadrupole moment Q (Stone, IAEA, INDC(NDS)-0833, 2021).", "Spin–orbit coupling is left out, which can move the gradients at and beside W. In our tests it moved some heavy elements' by next to nothing, and Bi's in Bi₂Se₃ by over half.", "We haven't compared a gradient at W with measurement, so the known error doesn't cover it.", "The gradients are those of the magnetic state, whose order, uneven filling of the orbitals or slight distortion can give a site a gradient or an asymmetry that the structure's symmetry forbids. Where it makes a site's atoms differ, the largest is given. An NQR line leaves out the hyperfine field of that order, which would split it.", "The remaining notes are on the crystal's structure and ground state.", "In our tests on oxides, the gap in r²SCAN with a U missed measured ones by 0.5 eV on average, and was about as often too wide as too narrow.", "r²SCAN+U can choose the wrong magnetic order, or give one to a crystal that really has none."], "caution": "The crystal's structure or ground state is in some doubt; see the notes after the results.", "structure": {"cell": {"a": 4.907, "c": 8.76}, "sites": [["Al", "2c", "1/3", "2/3", 0.25], ["V", "2b", 0, 0, 0], ["W", "2d", "2/3", "1/3", 0.25], ["O", "12i", 0.0028, 0.3464, 0.1327]], "relaxed_in": "r²SCAN+U (U = 1 eV on V and 3 eV on W)", "starting_structure": "a calculated one from the Alexandria database"}, "values": {"sites": {"Al": {"Vzz_1e21_V_per_m2": 0.061, "asymmetry": 0.0, "Vzz_axis": "along c", "isotope": "27Al", "quadrupole_coupling_size_MHz": 0.216, "highest_NQR_line_MHz": 0.065}, "V": {"Vzz_1e21_V_per_m2": 7.76, "asymmetry": 0.0, "isotope": "51V", "quadrupole_coupling_size_MHz": 9.76, "highest_NQR_line_MHz": 2.09}, "W": {"Vzz_1e21_V_per_m2": 13.9, "asymmetry": 0.0}, "O": {"Vzz_1e21_V_per_m2": 3.29, "asymmetry": 0.77, "isotope": "17O", "quadrupole_coupling_size_MHz": 2.04, "highest_NQR_line_MHz": 0.559}}}, "ground_state": {"method": "r²SCAN+U", "program": "dft", "energy_above_hull_meV_per_atom": 84, "magnetic_order": "antiferromagnetic"}, "notes_on_the_results": {"notes": ["By Löwdin's projections, Al's p orbital along the axis of Vzz holds 0.43 electrons, and the two across it 0.45 each on average. These counts move charge from anions to cations, so they compare only between sites with like neighbours, and to about 0.03 electron. In our tests an imbalance of under 0.2 electron followed the gradient poorly.", "The remaining notes are on the crystal's structure and ground state.", "The electrons with a U may settle in several states, and this is the lowest that a search found in this cell."]}, "run_times": {"this_property": ["r²SCAN+U single point with electric field gradients (18 atoms, 320 k-points, spin-polarised): 16 s on 16 vCPUs (AMD EPYC).", "r²SCAN+U single point (18 atoms, 320 k-points, spin-polarised): 19 s on 16 vCPUs (AMD EPYC).", "Together these used 9.3 vCPU-minutes."]}}